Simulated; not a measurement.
{"formula": "KYP2O7", "space_group": "P2_1/c", "property": "band gap under pressure", "method": {"name": "r²SCAN, from cells of slightly less and more volume with the shape and atoms relaxed, at 0 K", "program": "dft", "known_error": "In our tests of r²SCAN on nine mostly stiff crystals without moments, the gap's dE/d ln V was on average 1.0 eV from the measured one and its dE/dP 7 meV per GPa, though a soft crystal's error per GPa can be many times that."}, "notes": ["The remaining notes are on the crystal's structure and ground state.", "The gap in r²SCAN is typically 20 to 30% too narrow, by our tests."], "caution": "Some of these results are doubtful; see the notes after them.", "values": {"gap_slope_with_pressure_meV_per_GPa": 79.4, "gap_slope_with_log_volume_eV": -2.62, "least_direct_gap_slope_with_log_volume_eV": null, "hydrostatic_bulk_modulus_GPa": 33.0}, "structure": {"cell": {"a": 7.596, "b": 10.992, "c": 8.632, "beta": 107.6}, "sites": [["K", "4e", 0.1715, 0.1799, 0.0739], ["Y", "4e", 0.231, 0.5933, 0.2502], ["P", "4e", 0.1278, 0.6052, 0.8088], ["P", "4e", 0.4448, 0.6455, 0.6937], ["O", "4e", 0.0128, 0.5042, 0.7052], ["O", "4e", 0.0676, 0.7302, 0.7348], ["O", "4e", 0.128, 0.5982, 0.983], ["O", "4e", 0.334, 0.6152, 0.5205], ["O", "4e", 0.3376, 0.582, 0.8093], ["O", "4e", 0.365, 0.0876, 0.7553], ["O", "4e", 0.4584, 0.7196, 0.2341]], "relaxed_in": "r²SCAN", "starting_structure": "a calculated one from the Materials Project"}, "ground_state": {"method": "r²SCAN", "program": "dft", "energy_above_hull_meV_per_atom": 10, "band_gap_eV": 5.83, "magnetic_order": "none"}, "notes_on_the_results": {"notes": ["With 2% less and more volume (steps of 0.02 in ln V), and the shape and atoms relaxed, the pressure changes by +0.69 and −0.63 GPa, which is a bulk modulus of 33.0 GPa. Each 1% of volume changes a by 0.57%, b by 0.21% and c by 0.30%, and the angles too.", "The r²SCAN gap changes by +51 meV when squeezed and by −54 meV when stretched, so dE/d ln V is −2.62 eV and dE/dP is 79.4 meV per GPa.", "The least direct gap changes by +41 meV when squeezed and by −80 meV when stretched. Those make no single slope. The squeezed side alone gives a dE/d ln V of −2.04 eV and the stretched side −3.99, and neither counts as a result."]}, "run_times": {"this_property": ["r²SCAN relaxation in a fixed cell, 9 runs (44 atoms, 60 k-points): from 37 s (4 steps) to 81 s (6 steps) on 16 vCPUs (AMD EPYC), summing to 7.8 min.", "r²SCAN single point with band energies, 3 runs (44 atoms, bands at 57 k-points): from 26 s to 32 s (both of those: 20 k-points) on 16 vCPUs (AMD EPYC), summing to 84 s.", "Together these used 2.5 vCPU-hours."]}}